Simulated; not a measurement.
{"material": "amorphous SiO₂/largely crystalline HfO₂ with an oxide layer of 75% Dy and 25% Cs", "family": "dipole layers between amorphous silica and largely crystalline hafnia", "design": {"dopant": "Dy", "codopant": "Cs", "share": 25}, "added_cations_1e14_per_cm2": {"Cs": 1.81, "Dy": 5.44}, "method": "Learned potentials made this structure. NEP89 quenched the two films, and PET-MAD relaxed them, and then, with every mass set to 25 u, melted the middle of the stack at 5000 K, held it at 3200 K for 4.5 ps, cooled it to 1400 K in 9 ps and then to 100 K, and relaxed it. r²SCAN in our DFT code at 500 eV (PAW, Γ point, dipole correction) then relaxed it for up to 12 steps, towards 0.12 eV/Å. Atoms tagged 0 stayed where the potentials put them, and those tagged 2 moved as one body. The undoped stacks' and crystalline oxides' values were calculated beforehand in our DFT code, with the same PAW files. A threshold shift is the vacuum step of a blank, which is the same stack with a layer of HfO₂, less this stack's. The learned potential is poor for open 4f shells, so it melted Y in place of Dy, and only the DFT relaxation tells the two apart. There Dy is trivalent, with its 4f electrons held in the core, so their levels are left out of the gap.", "check_against_measurements": "This method missed its check: for six elements, differences between mean shifts were 0.32 V off, where 0.25 was allowed and predicting no change gives 0.44. That supports a large change's direction, and not its size. The other quantities are unchecked. No measured shift was compared for Cs. Measured with Dy alone, in other stacks: about −0.25 V from a 1 nm cap, of which an unknown share reached the interface (Van Elshocht et al., Journal of Vacuum Science and Technology B 27, 209, 2009).", "limits": "There is no silicon channel, gate metal or fixed charge, and the layer was put at the interface by hand. The potentials have no explicit long-range electrostatics. PET-MAD's energies favour large dipoles more than r²SCAN's do, so it probably exaggerates differences between layers. The slab's free faces can set its gap. The melt's height is fixed by an assumed volume for each oxide, which the added thickness mostly repeats.", "note": "This is one small glass. Its step scatters from glass to glass by 0.6 to 1.2 V, depending on the layer, so only the mean of many is a prediction. A state's shares are as our DFT code divides it among the atoms, and another division would give other shares.", "caution": "Some of these results are doubtful; see the notes after them.", "zero_of_the_shifts": "The blank only adds HfO₂ to HfO₂, which should shift nothing, yet its vacuum step lies 0.26 ± 0.05 V from that of the stack with no layer, for an unknown cause. So the zero of these shifts is unsure by about that much, and those from the blank were mostly more negative than the measured ones.", "threshold_shift_of_all_cells_V": {"mean": -0.76, "standard_error": 0.079, "cells": 125, "mean_from_the_stack_with_no_layer": -0.489}, "r2SCAN": {"vacuum_step_hafnia_less_silica_eV": -0.62, "slab_gap_eV": 3.745, "highest_filled_state_shares": {"O": 0.94, "Si": 0.03, "Hf": 0.02, "Dy": 0.0, "Cs": 0.0}, "lowest_empty_state_shares": {"O": 0.6, "Si": 0.31, "Hf": 0.01, "Dy": 0.07, "Cs": 0.02}, "threshold_shift_V": -1.221, "largest_force_left_eV_per_angstrom": 0.674, "dopants": {"Cs": {"effective_coordination_number": 8.03, "oxygen_bond_angstrom": 3.243, "share_of_its_oxygens_on_Si": 0.74, "share_of_its_oxygens_on_Hf": 0.47}, "Dy": {"effective_coordination_number": 4.67, "oxygen_bond_angstrom": 2.238, "share_of_its_oxygens_on_Si": 0.46, "share_of_its_oxygens_on_Hf": 0.62}}, "Si_O_Si_bridges": 40, "oxygens_on_one_Si": 16, "O_O_bonds": 0}, "structure_from_the_learned_potentials": {"cell_angstrom": [10.5, 10.5, 30.0], "elements": "O Si O Si O O Si Si O Si O Si O O O O Si O O O O Si Si O O O Si O O O O O Si O O O O Si O O O O Si O O Si Si Si O O O Si O O Si O O O O O O Si Si O O O O O Si Si Si Si O Hf O O Hf O O O Hf Hf O O O Hf O Hf O Hf O O Hf O O O O Hf O O O O O Hf Hf O O Hf Hf O O Hf Hf O Hf O O Hf O O O O O O O O Hf O Hf O Hf O O O O O O Hf O O O Hf Hf Hf O O Dy O Dy O Dy O Cs O Dy O O O Dy Dy O Cs", "tags": "001110000111110001010111100110010101011101101011111100110110000000000011112222222112121111212222121111112121222222222121111222211122121211112111111111111111111111", "positions_angstrom": [[10.264, 2.8, 5.619], [2.263, 7.018, 7.164], [4.36, 6.416, 17.255], [7.022, 3.304, 11.743], [4.303, 3.873, 17.506], [3.798, 2.827, 8.409], [10.419, 5.594, 7.659], [8.931, 3.667, 6.128], [3.517, 6.931, 6.161], [5.322, 5.139, 17.327], [4.193, 0.942, 10.093], [4.315, 2.575, 9.98], [1.981, 9.595, 15.179], [4.37, 8.57, 10.072], [2.628, 7.058, 8.744], [5.298, 7.05, 7.984], [6.586, 6.3, 8.577], [7.692, 1.012, 16.216], [7.691, 7.498, 8.642], [10.388, 9.204, 16.619], [1.378, 5.684, 6.98], [2.685, 8.297, 15.815], [6.152, 0.673, 12.504], [9.445, 1.574, 9.674], [0.304, 10.439, 11.199], [4.754, 1.205, 6.467], [3.985, 2.627, 6.804], [8.448, 4.135, 11.163], [10.361, 9.634, 13.799], [5.816, 10.239, 8.438], [1.142, 0.468, 6.249], [6.195, 4.988, 15.993], [9.658, 3.0, 8.689], [3.253, 6.083, 10.951], [2.437, 2.69, 6.256], [0.77, 5.046, 11.183], [10.167, 6.987, 8.436], [0.399, 10.057, 15.3], [5.788, 3.162, 10.537], [6.085, 10.124, 11.223], [7.506, 3.908, 5.342], [9.138, 6.711, 10.746], [5.093, 10.065, 9.948], [3.308, 9.922, 7.559], [9.735, 5.749, 13.087], [5.055, 7.336, 6.397], [10.294, 0.05, 9.693], [9.108, 7.68, 9.427], [5.594, 6.122, 9.955], [7.372, 1.741, 12.133], [9.236, 9.273, 9.575], [2.417, 4.724, 11.396], [1.452, 8.335, 6.656], [1.031, 9.946, 8.656], [4.036, 6.98, 9.745], [3.094, 3.352, 10.815], [5.306, 8.948, 6.174], [2.508, 4.634, 13.02], [6.657, 4.013, 13.138], [5.923, 6.235, 5.532], [10.247, 4.506, 8.841], [1.723, 9.815, 7.234], [6.281, 4.722, 6.103], [6.855, 5.044, 7.592], [4.933, 3.802, 6.175], [8.547, 2.899, 7.511], [9.44, 5.187, 6.438], [0.447, 2.175, 8.104], [0.943, 2.064, 6.535], [4.836, 10.209, 7.132], [1.006, 9.957, 12.586], [9.589, 5.322, 11.54], [0.666, 3.833, 17.392], [6.129, 10.439, 15.781], [0.603, 6.463, 24.595], [0.598, 8.904, 24.656], [9.352, 2.516, 24.234], [2.348, 6.512, 22.636], [4.098, 6.461, 24.593], [2.349, 1.264, 22.652], [2.348, 7.758, 24.225], [2.427, 1.172, 20.365], [2.493, 8.443, 17.463], [9.349, 9.237, 22.843], [5.805, 9.828, 19.128], [5.851, 2.516, 24.234], [1.688, 8.495, 12.386], [3.752, 1.846, 17.219], [2.089, 5.655, 18.78], [2.569, 6.702, 20.416], [5.846, 6.516, 22.635], [2.666, 2.802, 15.803], [0.602, 5.099, 23.118], [2.349, 3.982, 22.837], [7.6, 8.904, 24.658], [0.6, 3.661, 24.653], [7.688, 10.433, 20.953], [9.349, 7.76, 24.227], [6.6, 8.732, 16.936], [4.43, 7.538, 19.659], [7.395, 7.624, 20.189], [7.187, 2.257, 19.987], [4.114, 5.381, 21.045], [9.204, 6.697, 20.493], [4.1, 10.351, 23.134], [9.629, 2.863, 19.525], [9.352, 6.512, 22.639], [0.676, 4.284, 19.338], [7.601, 10.352, 23.137], [5.851, 3.987, 22.839], [7.601, 1.219, 24.611], [2.35, 2.514, 24.234], [0.6, 10.351, 23.135], [9.353, 3.982, 22.835], [7.603, 5.098, 23.116], [0.603, 1.217, 24.611], [4.098, 8.903, 24.654], [9.242, 1.174, 20.541], [4.101, 1.217, 24.61], [1.891, 0.657, 18.44], [4.247, 1.794, 19.275], [1.81, 8.45, 20.03], [8.089, 3.477, 17.212], [5.851, 9.241, 22.847], [7.603, 3.661, 24.649], [5.85, 1.268, 22.652], [5.849, 7.759, 24.225], [4.425, 10.454, 17.057], [5.706, 0.837, 20.356], [9.321, 5.38, 19.016], [4.099, 5.098, 23.118], [2.349, 9.237, 22.843], [7.608, 5.174, 20.976], [9.35, 1.263, 22.653], [0.562, 0.306, 20.936], [7.598, 6.464, 24.589], [4.0, 0.053, 21.11], [0.858, 9.353, 18.526], [9.495, 0.27, 18.734], [1.814, 3.0, 20.274], [4.099, 3.66, 24.65], [7.832, 3.935, 19.12], [4.669, 8.516, 17.777], [5.823, 6.349, 20.506], [6.226, 5.246, 18.723], [6.454, 10.266, 13.823], [2.456, 4.926, 16.692], [4.274, 8.376, 15.593], [3.059, 2.291, 13.67], [9.787, 8.12, 19.218], [9.723, 1.935, 17.185], [0.608, 5.676, 20.958], [5.795, 6.985, 13.248], [0.216, 1.121, 15.548], [7.867, 9.231, 18.739], [5.182, 1.862, 15.684], [4.839, 1.551, 12.785], [1.989, 6.85, 15.336], [1.246, 6.658, 13.243], [6.883, 3.101, 15.241], [1.898, 0.722, 13.014], [8.979, 6.465, 16.187]]}, "structure_after_r2SCAN": {"cell_angstrom": [10.5, 10.5, 30.0], "elements": "O Si O Si O O Si Si O Si O Si O O O O Si O O O O Si Si O O O Si O O O O O Si O O O O Si O O O O Si O O Si Si Si O O O Si O O Si O O O O O O Si Si O O O O O Si Si Si Si O Hf O O Hf O O O Hf Hf O O O Hf O Hf O Hf O O Hf O O O O Hf O O O O O Hf Hf O O Hf Hf O O Hf Hf O Hf O O Hf O O O O O O O O Hf O Hf O Hf O O O O O O Hf O O O Hf Hf Hf O O Dy O Dy O Dy O Cs O Dy O O O Dy Dy O Cs", "tags": "001110000111110001010111100110010101011101101011111100110110000000000011112222222112121111212222121111112121222222222121111222211122121211112111111111111111111111", "positions_angstrom": [[10.264, 2.8, 5.619], [2.263, 7.018, 7.164], [5.212, 6.861, 16.775], [7.15, 3.466, 11.506], [5.047, 4.335, 17.001], [3.798, 2.827, 8.409], [10.419, 5.594, 7.659], [8.931, 3.667, 6.128], [3.517, 6.931, 6.161], [6.114, 5.552, 16.873], [4.286, 0.995, 10.098], [4.395, 2.616, 9.943], [2.764, 10.028, 14.713], [4.425, 8.608, 10.067], [2.628, 7.058, 8.744], [5.298, 7.05, 7.984], [6.586, 6.3, 8.577], [8.692, 1.314, 15.823], [7.691, 7.498, 8.642], [11.193, 9.764, 16.288], [1.378, 5.684, 6.98], [3.454, 8.697, 15.359], [6.43, 0.804, 12.348], [9.414, 1.584, 9.63], [0.15, 10.381, 11.118], [4.754, 1.205, 6.467], [3.985, 2.627, 6.804], [8.616, 4.239, 10.939], [11.012, 9.596, 13.596], [5.816, 10.239, 8.438], [1.142, 0.468, 6.249], [7.052, 5.402, 15.585], [9.658, 3.0, 8.689], [3.313, 6.149, 10.981], [2.437, 2.69, 6.256], [0.896, 5.078, 11.027], [10.167, 6.987, 8.436], [1.17, 10.39, 14.87], [5.875, 3.261, 10.361], [6.218, 10.175, 11.147], [7.506, 3.908, 5.342], [9.232, 6.844, 10.748], [5.147, 10.1, 9.952], [3.308, 9.922, 7.559], [9.975, 5.797, 12.977], [5.055, 7.336, 6.397], [10.231, 0.068, 9.601], [9.114, 7.733, 9.382], [5.614, 6.142, 9.951], [7.544, 1.916, 11.835], [9.169, 9.33, 9.397], [2.506, 4.766, 11.381], [1.452, 8.335, 6.656], [1.031, 9.946, 8.656], [4.054, 7.029, 9.752], [3.221, 3.389, 10.854], [5.306, 8.948, 6.174], [2.541, 4.708, 13.003], [6.883, 4.234, 12.868], [5.923, 6.235, 5.532], [10.247, 4.506, 8.841], [1.723, 9.815, 7.234], [6.281, 4.722, 6.103], [6.855, 5.044, 7.592], [4.933, 3.802, 6.175], [8.547, 2.899, 7.511], [9.44, 5.187, 6.438], [0.447, 2.175, 8.104], [0.943, 2.064, 6.535], [4.836, 10.209, 7.132], [1.301, 9.963, 12.141], [9.756, 5.411, 11.424], [1.465, 4.28, 16.84], [7.005, 10.859, 15.482], [1.514, 6.946, 24.074], [1.508, 9.388, 24.136], [10.263, 3.0, 23.713], [3.259, 6.995, 22.116], [5.009, 6.945, 24.073], [3.26, 1.748, 22.132], [3.259, 8.241, 23.705], [3.348, 1.716, 19.912], [3.267, 8.877, 16.997], [10.26, 9.72, 22.323], [6.712, 10.356, 18.608], [6.762, 3.0, 23.714], [1.937, 8.526, 11.795], [4.612, 2.231, 16.856], [2.958, 6.106, 18.204], [3.464, 7.097, 19.892], [6.757, 6.999, 22.115], [3.413, 3.01, 15.484], [1.513, 5.582, 22.598], [3.26, 4.466, 22.316], [8.511, 9.388, 24.138], [1.511, 4.144, 24.132], [8.602, 10.905, 20.44], [10.26, 8.244, 23.706], [7.429, 9.093, 16.518], [5.324, 7.987, 19.187], [8.274, 8.067, 19.614], [8.125, 2.729, 19.51], [5.019, 5.82, 20.527], [10.086, 7.168, 19.984], [5.01, 10.834, 22.614], [10.519, 3.367, 19.04], [10.263, 6.996, 22.119], [1.54, 4.776, 18.784], [8.512, 10.836, 22.616], [6.762, 4.47, 22.319], [8.512, 1.702, 24.091], [3.261, 2.997, 23.714], [1.51, 10.834, 22.614], [10.264, 4.466, 22.314], [8.514, 5.582, 22.595], [1.514, 1.7, 24.09], [5.009, 9.386, 24.134], [10.135, 1.677, 20.034], [5.012, 1.7, 24.089], [2.832, 1.139, 17.992], [5.158, 2.326, 18.859], [2.741, 8.858, 19.556], [9.028, 3.868, 16.705], [6.762, 9.724, 22.326], [8.514, 4.145, 24.128], [6.761, 1.752, 22.132], [6.76, 8.242, 23.705], [5.21, 10.808, 16.602], [6.619, 1.321, 19.873], [10.189, 5.881, 18.476], [5.01, 5.582, 22.597], [3.26, 9.72, 22.323], [8.512, 5.635, 20.458], [10.262, 1.746, 22.133], [1.489, 0.753, 20.389], [8.509, 6.947, 24.069], [4.912, 0.528, 20.599], [1.753, 9.867, 18.175], [10.414, 0.788, 18.262], [2.691, 3.523, 19.749], [5.01, 4.143, 24.13], [8.734, 4.387, 18.593], [5.489, 8.91, 17.315], [6.726, 6.787, 19.997], [7.054, 5.618, 18.248], [7.112, 10.482, 13.562], [3.245, 5.261, 16.095], [5.032, 8.754, 15.126], [3.166, 2.232, 13.472], [10.68, 8.653, 18.828], [10.636, 2.317, 16.629], [1.498, 6.139, 20.424], [6.489, 7.302, 12.974], [1.083, 1.503, 14.818], [8.763, 9.744, 18.248], [6.208, 2.288, 15.552], [5.092, 1.57, 12.786], [2.695, 7.287, 14.845], [1.526, 6.909, 13.008], [7.724, 3.531, 14.847], [2.227, 0.729, 12.323], [9.582, 7.027, 15.771]]}, "notes_on_the_results": {"known_limit": "Where our DFT code holds a lanthanide's 4f shell in the core, it uses pslibrary's PAW files with an added f projector. That projector was set by agreement with VASP, so a repeat in VASP isn't wholly independent. "}, "run_times": ["melt and quench of 2 cells with the learned potential PET-MAD, 64 runs (162 atoms): 1,912 to 5,877 s each on 4 vCPUs (AMD EPYC, Intel Xeon).", "r²SCAN relaxation in our DFT code, 126 runs (162 atoms): 134 to 1,678 s each on 16 vCPUs (AMD EPYC, Intel Xeon).", "HSE06 single point in our DFT code, 4 runs (162 atoms): 499 to 772 s each on 16 vCPUs (AMD EPYC)."]}